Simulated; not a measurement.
{"formula": "Ca6Ga5Al", "space_group": "Cmmm", "property": "orbital make-up of the electronic states", "method": {"name": "r²SCAN, with Löwdin's projections of the states", "program": "our DFT code", "known_error": "In our tests on 61 crystals, our DFT code and VASP agreed within 0.05 eV on a centre and 1 point on a share nine times in ten, but another choice of orbitals often changes a share by 10 to 60% of itself, and typically moves a centre by 0.1 eV, or by 0.3 for an early metal's d and 0.7 for a metal's p."}, "notes": ["Our DFT code projects the states on free atoms' orbitals, made orthogonal by Löwdin's method, and our own script averages over energy, so counts and shares are approximate.", "A shell's centre is the mean energy of the middle 80% of its filled states, over all its element's atoms, and its marks are the means around their 10% and 90% points. Its count includes its share of the bonds, so a formally empty shell has one too.", "Energies are from the Fermi level, and states are counted down to −17 eV. A shell may have gaps between its marks, so its centre is a mean and needn't be a level. Weight in a distant band can pull a mark far out, and the centre too.", "Densities of states are of both spins, and are converged to about 5%, except beside narrow peaks and in dips. Those at the Fermi level are averaged over about 0.1 eV, so beside a steep edge they take in its tail.", "The rest of the states lies in shells that aren't named, such as most elements' outer s, or in no orbital, as between the atoms. Most metals' empty p shells aren't projected on, so their neighbours' counts and shares take in part of that weight.", "The empty d shell of Ca is projected on for the shares, and not for the counts.", "The d shell of Ca is wide enough to take in part of the neighbours' states, so its weight at the Fermi level can be too high."], "values": {"filled_shells": {"Ga 4s": {"electrons_per_atom": 1.6, "centre_eV": -5.86, "lower_mark_eV": -7.1, "upper_mark_eV": -3.0}, "Ga 4p": {"electrons_per_atom": 2.7, "centre_eV": -1.48, "lower_mark_eV": -4.1, "upper_mark_eV": -0.4}, "Al 3p": {"electrons_per_atom": 2.6, "centre_eV": -1.54, "lower_mark_eV": -4.4, "upper_mark_eV": -0.4}}, "states_at_the_fermi_level_per_eV_per_atom": 0.43, "mean_states_per_eV_per_atom_in_ranges_from_the_fermi_level": {"−1.5 to 0 eV": 0.61, "−0.3 to 0 eV": 0.43, "0 to 0.3 eV": 0.43, "0 to 1.5 eV": 0.44}, "shares_at_the_fermi_level_percent": {"Ga 4p": 47, "Ca 3d": 36, "Al 3p": 8, "Ga 4s": 4, "the rest": 5}, "states_at_the_fermi_level_per_eV_per_atom_of_its_element": {"Ca 3d": 0.3, "Ga 4s": 0.041, "Ga 4p": 0.48, "Al 3p": 0.43}}, "structure": {"cell": {"a": 5.163, "b": 15.512, "c": 7.321}, "sites": [["Ca", "4k", 0, 0, 0.2443], ["Ca", "8n", 0, 0.3312, 0.2493], ["Ga", "2b", 0.5, 0, 0], ["Ga", "4i", 0, 0.166, 0], ["Ga", "4j", 0, 0.1612, 0.5], ["Al", "2c", 0.5, 0, 0.5]], "relaxed_in": "r²SCAN", "starting_structure": "a calculated one from the Alexandria database"}, "ground_state": {"method": "r²SCAN", "program": "our DFT code", "energy_above_hull_meV_per_atom": 74, "magnetic_order": "none"}, "notes_on_the_results": {"notes": ["Within 1.5 eV of the Fermi level the density of states, per eV and atom and averaged over about 0.1 eV, is highest (1.05) at the lower end of that range. Within 1.5 eV of the Fermi level it is lowest (0.39) at +0.55 eV."]}, "run_times": {"this_property": ["Our DFT code, r²SCAN single point with density of states, 2 runs (12 atoms, 245 k-points, 1,764-point k-mesh for the density of states): 49 to 54 s each on 16 vCPUs (AMD EPYC).", "Of these, the runs added for the analysis of the shells (methods run: r²SCAN) used 13 vCPU-minutes.", "Of these, the runs added for the analysis of the Fermi level (methods run: r²SCAN) used 14 vCPU-minutes.", "A calculation may also rest on runs that weren't added for it."]}}